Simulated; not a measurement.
{"formula": "TmAu3", "space_group": "Pmmn", "property": "Bader charges", "method": {"name": "r²SCAN, with Bader's analysis of the density", "program": "our DFT code", "known_error": "In our tests on ten compounds of lanthanides with 4f in the core, our DFT code's charge on the lanthanide was 0.03 to 0.08 e higher than VASP's, and no other element's differed by more."}, "notes": ["A Bader charge is not an oxidation state: in a salt it's usually smaller, and in an alloy it also counts how the atoms share the space.", "Our own script averages the atoms' charges, and gives any maximum of the density on a bond between two like atoms of a non-metal or metalloid to those atoms.", "Electrons between the atoms, as in an electride, count as an atom's unless the density has a maximum there.", "The values leave out spin–orbit coupling.", "The remaining notes are on the crystal's structure and ground state.", "Tm is calculated as trivalent, with its 4f electrons held in the core, so their moment and levels are left out. Its PAW file is pslibrary's, regenerated with an added f projector that was set by agreement with VASP.", "The ground state's values with spin–orbit coupling are our DFT code's without it, plus the changes that VASP finds in r²SCAN, since our DFT code can't add it with our PAW files that hold 4f electrons in the core."], "caution": "The crystal's structure or ground state is in some doubt; see the notes after the results.", "values": {"mean_charges_e": {"Tm": 1.8, "Au": -0.6}, "mean_basin_volumes_Å3": {"Tm": 13.7, "Au": 21.0}}, "structure": {"origin_choice": 2, "cell": {"a": 4.966, "b": 6.07, "c": 5.083}, "sites": [["Tm", "2a", 0.25, 0.25, 0.1557], ["Au", "2b", 0.25, 0.75, 0.1633], ["Au", "4e", 0.25, 0.5054, 0.6614]], "relaxed_in": "r²SCAN", "starting_structure": "a calculated one from the Materials Project"}, "ground_state": {"method": "r²SCAN", "program": "our DFT code", "energy_above_hull_meV_per_atom": 0, "magnetic_order_without_4f_moments": "none"}, "notes_on_the_results": {"notes": ["The remaining notes are on the crystal's structure and ground state.", "Learned potentials relaxed some other structures of this formula and put them higher, and DFT didn't calculate them, so one may still be lower."]}, "run_times": {"this_property": ["Our DFT code, r²SCAN single point with Bader charges (8 atoms, 588 k-points): 33 s on 4 vCPUs (AMD EPYC)."]}}